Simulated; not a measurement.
{"formula": "TlCrSnTe4", "space_group": "Pm", "property": "band gap", "method": {"name": "HSE06, without phonons or spin–orbit coupling", "program": "dft", "known_error": "In our tests HSE06 left no gap in two magnets that are measured to have one of about 1 eV or more."}, "notes": ["The calculation keeps the crystal's symmetry, so it could miss a gap that needs orbitals or charges to order, or atoms to pair.", "The remaining notes are on the crystal's structure and ground state.", "r²SCAN+rVV10 can give a metal moments that are too large, or that the real one lacks, and can choose the wrong order."], "caution": "The crystal's structure or ground state is in some doubt; see the notes after the results.", "values": {"band_gap_eV": 0.0}, "structure": {"cell": {"a": 7.122, "b": 4.05, "c": 8.419, "beta": 107.54}, "sites": [["Tl", "1a", 0, 0, 0], ["Cr", "1a", 0.1584, 0, 0.5091], ["Sn", "1b", 0.6646, 0.5, 0.5129], ["Te", "1a", 0.5413, 0, 0.7161], ["Te", "1a", 0.775, 0, 0.3034], ["Te", "1b", 0.0831, 0.5, 0.7045], ["Te", "1b", 0.2463, 0.5, 0.3187]], "relaxed_in": "r²SCAN+rVV10", "starting_structure": "a calculated one, made by putting other elements into a structure from the Materials Project or the Crystallography Open Database and relaxing it with the learned potential PET-OMat"}, "ground_state": {"method": "r²SCAN+rVV10", "program": "dft", "energy_above_hull_meV_per_atom": 41, "band_gap_eV": 0.0, "band_gap_with_spin_orbit_eV": 0.0, "magnetic_order": "antiferromagnetic", "kind_of_order_is_decided_in_this_method": false}, "notes_on_the_results": {"notes": ["The remaining notes are on the crystal's structure and ground state.", "The magnetic order is undecided, since the lowest states are too close to rank with confidence."]}, "run_times": {"this_property": ["HSE06 single point with band energies, 2 runs (14 atoms, 40 k-points, bands at 7 k-points, spin-polarised): 93 s to 1.9 min each on 32 vCPUs (Intel Xeon).", "PBEsol+U single point, 6 runs (14 atoms, 6 k-points, spin-polarised): 11 to 18 s each on 4 vCPUs (Intel Xeon), summing to 81 s.", "PBEsol+U search for the lowest filling of the orbitals (14 atoms, 6 k-points, spin-polarised, light settings): 36 s on 4 vCPUs (Intel Xeon).", "Together these used 2.0 vCPU-hours."]}}